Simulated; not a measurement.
{"formula": "MnNiGa", "space_group": "P6_3/mmc", "property": "Bader charges", "method": {"name": "r²SCAN, with Bader's analysis of the density", "program": "our DFT code", "known_error": "In our tests on over 100 crystals, our DFT code's and VASP's mean charges of an element differed by 0.01 e in the median, and by about 0.3 e at most, in perchlorates, where our DFT code's match a calculation with all the electrons."}, "notes": ["A Bader charge is not an oxidation state: in a salt it's usually smaller, and in an alloy it also counts how the atoms share the space.", "Our own script averages the atoms' charges, and gives any maximum of the density on a bond between two like atoms of a non-metal or metalloid to those atoms.", "Electrons between the atoms, as in an electride, count as an atom's unless the density has a maximum there.", "The remaining notes are on the crystal's structure and ground state.", "r²SCAN can give a metal moments that are too large, or that the real one lacks, and can choose the wrong order.", "r²SCAN's large moments on Mn made several metals' volumes over 5% too large in our tests."], "structure": {"cell": {"a": 4.106, "c": 5.329}, "sites": [["Mn", "2a", 0, 0, 0], ["Ni", "2c", "1/3", "2/3", 0.25], ["Ga", "2d", "1/3", "2/3", 0.75]], "relaxed_in": "r²SCAN", "starting_structure": "a calculated one from the Materials Project"}, "values": {"mean_charges_e": {"Mn": 0.62, "Ni": -0.57, "Ga": -0.05}, "mean_basin_volumes_Å3": {"Mn": 11.5, "Ni": 13.6, "Ga": 13.8}}, "ground_state": {"method": "r²SCAN", "program": "our DFT code", "energy_above_hull_meV_per_atom": 0, "magnetic_order": "ferromagnetic"}, "run_times": {"this_property": ["Our DFT code, r²SCAN single point with Bader charges (6 atoms, 1,296 k-points, spin-polarised): 35 s on 4 vCPUs (AMD EPYC)."]}}